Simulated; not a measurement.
{"formula": "SrNiZnGa", "space_group": "R3m", "property": "electric field gradients and quadrupole couplings", "method": {"name": "r²SCAN", "program": "our DFT code", "known_error": "In our tests on 74 crystals, 83 quadrupole couplings of various elements lay typically 10% from the measured ones, and within 25% four times in five, though small ones can be far off."}, "notes": ["The gradients are for atoms at rest. Vzz is the tensor's principal value of largest size. A coupling is the size of eQVzz/h, for the isotope's tabulated quadrupole moment Q (Stone, IAEA, INDC(NDS)-0833, 2021).", "The gradient at Ni is less sure than the known error says. In our repeats of gradients over 0.3 × 10²¹ V/m² that passed our other checks, our DFT code's and VASP's sizes differed by over a quarter at 17 of 48 sites of Ni and 12 of 44 of Ir, against 4% of all others."], "caution": "Some of these results are doubtful; see the notes after them.", "structure": {"cell": {"a": 4.224, "c": 16.293}, "sites": [["Sr", "3a", 0, 0, 0], ["Ni", "3a", 0, 0, 0.1852], ["Zn", "3a", 0, 0, 0.8105], ["Ga", "3a", 0, 0, 0.5192]], "relaxed_in": "r²SCAN", "starting_structure": "a calculated one from the Alexandria database"}, "values": {"sites": {"Sr": {"Vzz_1e21_V_per_m2": -7.87, "asymmetry": 0.0, "isotope": "87Sr", "quadrupole_coupling_size_MHz": 58.0, "highest_NQR_line_MHz": 9.67}, "Ni": {"Vzz_1e21_V_per_m2": 3.92, "asymmetry": 0.0, "isotope": "61Ni", "quadrupole_coupling_size_MHz": 15.3, "highest_NQR_line_MHz": 7.67}, "Zn": {"Vzz_1e21_V_per_m2": 8.84, "asymmetry": 0.0, "isotope": "67Zn", "quadrupole_coupling_size_MHz": 26.1, "highest_NQR_line_MHz": 7.82}, "Ga": {"Vzz_1e21_V_per_m2": 11.5, "asymmetry": 0.0, "Vzz_axis": "along c", "isotope": "69Ga", "quadrupole_coupling_size_MHz": 47.5, "highest_NQR_line_MHz": 23.7}}}, "ground_state": {"method": "r²SCAN", "program": "our DFT code", "energy_above_hull_meV_per_atom": 36, "magnetic_order": "none"}, "notes_on_the_results": {"notes": ["By Löwdin's projections, Ga's p orbital along the axis of Vzz holds 0.92 electrons, and the two across it 1.04 each on average. These counts move charge from anions to cations, so they compare only between sites with like neighbours, and to about 0.03 electron. In our tests an imbalance of under 0.2 electron followed the gradient poorly.", "At Sr, Ni and Zn, a coarser mesh of k-points may change the gradient by up to a quarter, or by 0.04 × 10²¹ V/m² where it is small."]}, "run_times": {"this_property": ["Our DFT code, r²SCAN single point with electric field gradients, 2 runs (4 atoms): 19 s (5,324 k-points) and 35 s (12,544 k-points) on 16 vCPUs (AMD EPYC).", "Our DFT code, r²SCAN single point (4 atoms, 2,560 k-points): 37 s on 4 vCPUs (AMD EPYC).", "Together these used 17 vCPU-minutes."]}}